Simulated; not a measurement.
{"formula": "Y4ZnIn3", "space_group": "P4/mmm", "property": "Bader charges", "method": {"name": "r²SCAN, with Bader's analysis of the density", "program": "our DFT code", "known_error": "In our tests on over 100 crystals, our DFT code's and VASP's mean charges of an element differed by 0.01 e in the median, and by about 0.3 e at most, in perchlorates, where our DFT code's match a calculation with all the electrons."}, "notes": ["A Bader charge is not an oxidation state: in a salt it's usually smaller, and in an alloy it also counts how the atoms share the space.", "Our own script averages the atoms' charges, and gives any maximum of the density on a bond between two like atoms of a non-metal or metalloid to those atoms.", "Electrons between the atoms, as in an electride, count as an atom's unless the density has a maximum there."], "structure": {"cell": {"a": 3.622, "c": 15.507}, "sites": [["Y", "2g", 0, 0, 0.1108], ["Y", "2g", 0, 0, 0.3693], ["Zn", "1c", 0.5, 0.5, 0], ["In", "1d", 0.5, 0.5, 0.5], ["In", "2h", 0.5, 0.5, 0.2382]], "relaxed_in": "r²SCAN", "starting_structure": "a calculated one from the Alexandria database"}, "values": {"mean_charges_e": {"Y": 1.42, "Zn": -1.42, "In": -1.42}, "mean_basin_volumes_Å3": {"Y": 18.3, "Zn": 27.2, "In": 34.4}}, "ground_state": {"method": "r²SCAN", "program": "our DFT code", "energy_above_hull_meV_per_atom": 27, "magnetic_order": "none"}, "run_times": {"this_property": ["Our DFT code, r²SCAN single point with Bader charges (8 atoms, 484 k-points): 22 s on 4 vCPUs (AMD EPYC)."]}}